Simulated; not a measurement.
{"formula": "Rb2TlNpSe4", "space_group": "P2/m", "property": "Bader charges", "method": {"name": "r²SCAN+rVV10, with Bader's analysis of the density", "program": "our DFT code", "known_error": "In our tests on over 100 crystals, our DFT code's and VASP's mean charges of an element differed by 0.01 e in the median, and by about 0.3 e at most, in perchlorates, where our DFT code's match a calculation with all the electrons."}, "notes": ["Sites are numbered by element in the order of the structure's list, and are given only where an element's atoms differ by 0.05 e or more.", "A Bader charge is not an oxidation state: in a salt it's usually smaller, and in an alloy it also counts how the atoms share the space.", "Our own script averages the atoms' charges, and gives any maximum of the density on a bond between two like atoms of a non-metal or metalloid to those atoms.", "Electrons between the atoms, as in an electride, count as an atom's unless the density has a maximum there.", "The values leave out spin–orbit coupling.", "The remaining notes are on the crystal's structure and ground state.", "A partly filled 5f shell has several states in r²SCAN, and a calculation can end in one that is up to 0.1 eV per atom above the lowest, with another gap and another ranking of the magnetic orders.", "The ground state's moments on neptunium are the spins alone, without the orbital moments that spin–orbit coupling brings. The real moments on neptunium, and their order, may be quite different, or they may vanish.", "r²SCAN puts the filled 5f levels of neptunium too high and the empty ones too low, which can close a gap.", "r²SCAN+rVV10 can give a metal moments that are too large, or that the real one lacks, and can choose the wrong order."], "values": {"mean_charges_e": {"Rb": 0.79, "Tl": 0.75, "Np": 1.86, "Se": -1.05}, "charges_of_unlike_sites_e": {"Se1": -0.95, "Se2": -1.14}, "mean_basin_volumes_Å3": {"Rb": 28.8, "Tl": 24.4, "Np": 21.6, "Se": 37.0}}, "structure": {"cell": {"a": 7.609, "b": 4.227, "c": 8.208, "beta": 107.58}, "sites": [["Rb", "1a", 0, 0, 0], ["Rb", "1e", 0.5, 0.5, 0], ["Tl", "1f", 0, 0.5, 0.5], ["Np", "1g", 0.5, 0, 0.5], ["Se", "2m", 0.2396, 0, 0.6942], ["Se", "2n", 0.278, 0.5, 0.2985]], "relaxed_in": "r²SCAN+rVV10", "starting_structure": "a calculated one from the Alexandria database"}, "ground_state": {"method": "r²SCAN+rVV10", "program": "our DFT code", "energy_above_hull_meV_per_atom": 54, "magnetic_order": "antiferromagnetic"}, "notes_on_the_results": {"notes": ["The remaining notes are on the crystal's structure and ground state.", "Spin–orbit coupling takes the ground state's density of states at the Fermi level from 0.24 to 0.30 per eV per atom."]}, "run_times": {"this_property": ["Our DFT code, r²SCAN+rVV10 single point with Bader charges (16 atoms, 180 k-points, spin-polarised): 1.9 min on 16 vCPUs (Intel Xeon)."]}}